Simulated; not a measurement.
{"formula": "TiRhIrIn", "space_group": "F-43m", "property": "relaxed structure and formation energy", "method": {"name": "r²SCAN", "program": "dft", "known_error": "On alloys and other crystals with few anions or none in our tests, it missed measured formation enthalpies by 0.05 eV per atom and volumes by 1.5% on average. Its competing phases and elements may have used any of our builds. Put on one zero, their energies agreed within 0.13 meV per atom in nine of ten, but about one magnetic run in fifty ended in another state."}, "notes": ["A learned potential took the relaxation's first steps, and DFT finished it. No distortion of lower symmetry was looked for, except any that an order of spins or orbitals brings, so the crystal may be unstable against one.", "The values with spin–orbit coupling rest on a further run, with no atom moved and the spins started along c. All the others leave it out.", "The hull is built from a list of measured and predicted phases of these elements, in the same method. Most of those were relaxed by a learned potential and then loosely by DFT, which in a few left the potential's cell as it was.", "In our tests the cohesive energies of 22 transition metals missed by 0.4 eV per atom on average, and a compound carries its elements' errors in proportion.", "The states at the Fermi level are averaged over about 0.1 eV.", "The formation energy is relative to ω-Ti (lower in r²SCAN than its usual form), fcc Rh, fcc Ir and tetragonal In.", "Our list of phases has no other structure of this formula, so none was compared.", "The magnetic orders were compared without spin–orbit coupling, which is strong on Rh, and can change which is lowest."], "caution": "Some of these results are doubtful; see the notes after them.", "values": {"formation_energy_eV_per_atom": -0.68, "energy_above_hull_meV_per_atom": 70, "cohesive_energy_eV_per_atom": 5.59, "band_gap_eV": 0.0, "states_at_fermi_level_per_eV_per_atom": 0.51, "unenhanced_sommerfeld_coefficient_mJ_per_K2_per_mol_of_atoms": 1.21, "density_g_per_cm3": 12.11, "volume_Å3_per_atom": 15.7, "magnetic_order": "ferromagnetic", "kind_of_order_is_decided_in_this_method": true, "net_moment_μB_per_formula_unit": 0.83, "formation_energy_with_spin_orbit_eV_per_atom": -0.67, "band_gap_with_spin_orbit_eV": 0.0, "states_at_fermi_level_with_spin_orbit_per_eV_per_atom": 0.54, "dimensions_of_bonding": 3, "is_polar": false, "nearest_neighbours_Å": {"Rh–In": 2.73, "Ti–Ir": 2.73}, "neighbours": {"Ti": "4 Ir at 2.73 Å, 4 Rh at 2.73 Å and 6 In at 3.15 Å", "Rh": "4 In at 2.73 Å, 4 Ti at 2.73 Å and 6 Ir at 3.15 Å", "Ir": "4 Ti at 2.73 Å, 4 In at 2.73 Å and 6 Rh at 3.15 Å", "In": "4 Rh at 2.73 Å, 4 Ir at 2.73 Å and 6 Ti at 3.15 Å"}, "lowest_mixture_of_other_formulas": [{"formula": "Ti3Ir4", "space_group": "P-1", "share_of_atoms": 0.438, "formation_energy_eV_per_atom": -0.93, "structure_is_by_analogy": true}, {"formula": "Rh2TiIn", "space_group": "I4/mmm", "share_of_atoms": 0.25, "formation_energy_eV_per_atom": -0.773, "structure_is_from": "OQMD"}, {"formula": "Rh5In6", "space_group": "P-3m1", "share_of_atoms": 0.229, "formation_energy_eV_per_atom": -0.512, "structure_is_from": "our own calculations"}, {"formula": "RhIn3", "space_group": "P4_2/mnm", "share_of_atoms": 0.083, "formation_energy_eV_per_atom": -0.392, "structure_is_from": "the Materials Project"}], "energy_above_that_mixture_meV_per_atom": 70}, "structure": {"cell": {"a": 6.31}, "sites": [["Ti", "4a", 0, 0, 0], ["Rh", "4c", 0.25, 0.25, 0.25], ["Ir", "4d", 0.75, 0.75, 0.75], ["In", "4b", 0.5, 0.5, 0.5]], "relaxed_in": "r²SCAN", "before_relaxation": {"source": "a calculated one from the Alexandria database", "space_group": "F-43m", "cell": {"a": 6.354}, "sites": [["Ti", "4a", 0, 0, 0], ["Rh", "4c", 0.25, 0.25, 0.25], ["Ir", "4d", 0.75, 0.75, 0.75], ["In", "4b", 0.5, 0.5, 0.5]]}}, "notes_on_the_results": {"notes": ["DFT often gives a metal weak moments that the real one lacks, so this one's may not be real."]}, "run_times": {"relaxation_and_ground_state": ["The learned potential PET-MAD, first guess at the structure, which DFT may not use (4 atoms): 14 s on 4 vCPUs (Intel Xeon).", "r²SCAN single point, 9 runs: from 6 s (4 atoms, 5×5×5 k-mesh, spin-polarised) to 46 s (16 atoms, 128 k-points, spin-polarised, light settings) on 4 vCPUs (Intel Xeon), summing to 3.1 min.", "r²SCAN single point (8 atoms, 1,728 k-points, spin-polarised): 47 s on 16 vCPUs (Intel Xeon).", "r²SCAN relaxation (4 atoms, 9×9×9 k-mesh, spin-polarised, 2 steps): 16 s on 4 vCPUs (Intel Xeon).", "r²SCAN relaxation, 2 runs (4 atoms, spin-polarised, 4 steps): 18 s (15×15×15 k-mesh) and 22 s (3,456 k-points) on 16 vCPUs (Intel Xeon).", "r²SCAN single point (8 atoms, 256 k-points, spin-polarised, light settings): 49 s on 4 vCPUs (Intel Xeon).", "r²SCAN single point with band energies (4 atoms, 3,456 k-points, bands at 132 k-points, spin-polarised): 30 s on 4 vCPUs (Intel Xeon).", "r²SCAN single point with density of states (4 atoms, 13×13×13 k-mesh, spin-polarised): 20 s on 4 vCPUs (Intel Xeon).", "r²SCAN+SOC single point with density of states (4 atoms, 13×13×13 k-mesh): 47 s on 16 vCPUs (Intel Xeon).", "Together these used 57 vCPU-minutes."]}}